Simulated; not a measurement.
{"fragment": "SiH2I2", "formula": "SiH2I2", "covered_by": "PF3*, 3 in the cell, or 3.1 a nm²", "face": "CsCl-type RuSi(110)", "about": "Part of a network of reactions for the thermal atomic layer deposition of RuSi on itself. The slab was cut from the crystal at rev-vdW-DF2's lattice (a = 2.931 Å), and is 6.3 Å thick, with its lowest 50% of atoms held and Ru and Si outermost. In rev-vdW-DF2 it had the lowest surface energy of 8 endings of 5 low-index faces that aren't polar, each in its smallest cell, at chemical potentials midway between those of the film's equilibria with its two neighbouring solids. In rev-vdW-DF2's tests of this slab with Cl, CO and an adatom, a finer k-mesh than the energies' moved an energy of adsorption by up to 0.03 eV (1.5%), a wider cell (where the site was the same) by 0.02 eV (1.1%), and more held layers by 0.04 eV (2.2%), where the percentages are of those energies' mean size. The film is taken to be this form of the crystal, though it may grow in another, or be amorphous.", "method": "Plane-wave PAW DFT in our DFT code. rev-vdW-DF2 made the structures and vibrations, from starts that learned potentials proposed, and r²SCAN+rVV10, optB88-vdW and RPBE are single points on those structures. optB88-vdW is close kin to rev-vdW-DF2, so their agreement shows little. RPBE has no dispersion, so it binds large fragments too weakly, to the slab and to each other. A star marks what is adsorbed. Energies are electronic, with no zero-point energy unless they say so. PET-MAD ran with D3 dispersion. The slab is Ru32Si32, with its lowest 32 atoms held, in a cell of 0.97 nm² by 27.5 Å, with a dipole correction. Its k-mesh is 2×2 shifted for structures and 3×3 for energies, which are extrapolated from a Gaussian smearing of 0.2 eV. Each energy had a search for lower electronic states. rev-vdW-DF2's also tested for a magnet, and the other methods have spin only where it found one. In a bond or a structure the slab's atoms are marked (s) and the layer's (l), and z is from the slab's highest atom under the layer alone. Atoms count as bonded within 1.22 times the sum of their covalent radii plus 0.1 Å, and hollows of different stacking aren't told apart. Wavenumbers are with the slab held still, so by the reduced mass the stretch of a bond to one of its atoms is too low, by up to about half where that atom is much the lighter. The layer is held still too, so the stretch of a heavy atom's bond to one of its light atoms can be several times too low. The layer's copies are spectators, and whatever the equation names is added to them. Every structure has that same count, which stay whole on the slab but are arranged anew, and its energy is taken against the layer alone, as its own search arranged it, which needn't be the lowest way. What is added can squeeze the spectators into the rest of a small cell, which can cost more than on a wide face at this coverage. Only a metal atom that is added, bare or in a complex, may bond to spectators, and not if one of its ligands is their like. Any other bond to one counts as another species, and so as another step. Whether such a layer would form, or last at a process's temperature, isn't tested here.", "the_layer_alone_in_rev-vdW-DF2": {"copies_by_their_bonds": {"P to 1 Ru": 3}}, "known_errors": ["Against 9 binding energies of H, O and small molecules on Ru, Rh and Ir, derived from measurements, the mean absolute error was 0.33 eV (29% of the mean size) in rev-vdW-DF2, 0.49 (43%) in r²SCAN+rVV10, 0.33 (29%) in optB88-vdW and 0.29 (25%) in RPBE. In rev-vdW-DF2, all of them were too strong. RPBE's error is mostly that of NH₃ and two alkanes, which it binds too weakly or not at all. In rev-vdW-DF2, 7 differences between them of over 0.2 eV (0.61 on average) were 25% off, and 100% had the right sign. So rev-vdW-DF2 missed our pass mark (0.2 eV and 25%, with differences under 50% off and 85% right in sign). Trends between faces are barely tested. No measured case had a halogen, a precursor or a large ligand, or was on Mo or a compound.", "That check is of clean faces. Among spectators only two values were checked, water's binding among O on Ru and CO's barrier to burning among O on Rh (with 0.44 of a layer, against the measured 0.5), and the mean absolute error was 0.18 eV (20% of the mean size) in rev-vdW-DF2, 0.33 (37%) in r²SCAN+rVV10, 0.18 (21%) in optB88-vdW and 0.27 (30%) in RPBE. These are too few for a pass.", "A lower arrangement may exist. A fragment that is no step's reactant has seldom had such a start.", "Of 161 random states and tops on covered faces, a search twice as long from another seed found one lower by over 0.1 eV for 29 (18%), by 1.12 eV at most, and only a higher one for 25. It found one for 1 of the 2 that had none.", "In 14 random cases with no spin in the narrower cells, VASP's r²SCAN+rVV10 gave the saddles' heights over their two ends within 0.008 eV of this program's on average (1.0% of their mean size), and 0.04 eV at worst."], "search": "The learned potential PET-MAD relaxed 56 starts, and then 64 changes to the lowest. The starts brought the free molecule down onto the layer or into a hole in it, or took its poses from the clean face, so a lower form may lie behind a barrier. Some were set aside, as it broke up (40 starts); a spectator rose out of contact with the slab (1 start). Another learned potential relaxed the lowest again. DFT relaxed 3 of the proposed structures.", "reaction": "SiH2I2(g) → SiH2I2*", "its_energy_eV": {"covered": {"rev-vdW-DF2": -0.85, "r²SCAN+rVV10": -0.99, "optB88-vdW": -0.8, "RPBE": 0.94, "range": "1.93 eV, 216% of their mean size (0.19 eV without RPBE)", "signs": "differ, but only by RPBE's"}, "clean": {"rev-vdW-DF2": -1.89, "r²SCAN+rVV10": -2.08, "optB88-vdW": -1.72, "RPBE": -0.8}}, "rise_from_the_clean_face_eV": {"rev-vdW-DF2": 1.04, "r²SCAN+rVV10": 1.09, "optB88-vdW": 0.92, "RPBE": 1.73, "range": "0.81 eV, 68% of their mean size (0.17 eV without RPBE)", "signs": "agree"}, "entrance": "PET-MAD pressed the molecule through the layer onto the slab and lifted it off in several ways, and DFT relaxed only the highest point of the lowest one or two, with the height of its centre held and springs that keep its bonds from stretching far, which can raise it. A point whose layer then moved by over 0.8 Å is passed over, so the easiest way in may be lower. It lay 3.6 Å from the slab, and at -0.45 eV against the free molecule in rev-vdW-DF2. So no clear barrier over the gas was seen, but the potential may hide one further in. The layer moved by up to 0.7 Å in that relaxation, so a point further in may lie higher.", "in_rev-vdW-DF2": {"bonded": "Si to 1 Ru; H to 1 Ru; I to 1 Ru", "bonded_on_the_clean_face": "Si to 2 Ru; H to 1 Ru (×2)", "bonds_to_the_slab_Å": {"Si2–Ru(s)": [2.4], "H4–Ru(s)": [1.65], "I5–Ru(s)": [2.77]}, "own_bonds_Å": {"I1–Si2": 2.5, "Si2–H3": 1.49, "Si2–H4": 1.9, "Si2–I5": 2.61}, "bader_charge_e": 0.16, "bader_charges_e": {"I1": -0.42, "Si2": 1.62, "H3": -0.59, "H4": -0.2, "I5": -0.26}, "work_function_eV": {"the_layer_alone": 5.3, "with_it": 5.08}, "wavenumbers_cm-1": "34 45 57 66 89 105 207 266 284 349 560 658 728 1833 2156", "to_the_nearest_spectators_Å": ["I1–F(l) 3.26", "I5–F(l) 3.38", "I5–P(l) 3.92"], "structure_Å": "I1 0.00 0.00 4.20; Si2 -1.17 1.25 2.38; H3 -2.41 1.72 3.06; H4 -0.84 -0.34 1.39; I5 0.36 3.36 2.54; Ru(s) -1.26 0.56 0.09; Ru(s) 0.48 2.92 -0.20; F(l) -2.77 -1.44 3.24; F(l) 3.39 1.92 2.94; P(l) -2.90 5.49 2.18"}, "doubts": ["Some of these results are doubtful; see the notes after them."], "notes_on_the_results": {"doubts": ["On PET-MAD 41 of 56 starts of SiH2I2* broke up, so it may split where it reaches the slab, as most of those starts put it in a ready hole in the layer. Its state is only the lowest that stayed whole.", "On PET-MAD 80 of 112 starts of SiH2I2* on the clean face broke up, so it may split as it lands. Its state is only the lowest that stayed whole."]}, "run_times": ["a search for a fragment's layers with the learned potential PET-MAD (96 atoms): 1,677 s on 16 vCPUs (AMD EPYC).", "anneals by molecular dynamics, and relaxations with a learned potential, and not DFT (76 atoms): 158 s on one shared H100.", "relaxations with a learned potential, and not DFT, 2 runs (76 to 81 atoms): 2 s each on one shared H100.", "rev-vdW-DF2 relaxation of a slab in our DFT code, 8 runs (76 to 81 atoms): 56 to 639 s each on 16 vCPUs (AMD EPYC, Intel Xeon).", "rev-vdW-DF2 single point on a slab in our DFT code, with a search for lower electronic states, 6 runs (76 to 81 atoms): 41 to 528 s each on 16 vCPUs (AMD EPYC, Intel Xeon).", "a search for a fragment's poses with the learned potential PET-MAD (69 atoms): 579 s on 16 vCPUs (Intel Xeon).", "a search for a fragment's poses among spectators with the learned potential PET-MAD (81 atoms): 575 s on 16 vCPUs (AMD EPYC).", "r²SCAN+rVV10 single point on a slab in our DFT code, with a search for lower electronic states, 3 runs (76 to 81 atoms): 113 to 249 s each on 16 vCPUs (AMD EPYC, Intel Xeon).", "optB88-vdW single point on a slab in our DFT code, with a search for lower electronic states, 3 runs (76 to 81 atoms): 46 to 52 s each on 16 vCPUs (AMD EPYC, Intel Xeon).", "RPBE single point on a slab in our DFT code, with a search for lower electronic states, 3 runs (76 to 81 atoms): 30 to 62 s each on 16 vCPUs (AMD EPYC, Intel Xeon).", "rev-vdW-DF2 force constants of an adsorbate by finite differences in our DFT code (81 atoms): 327 s on 16 vCPUs (AMD EPYC).", "rev-vdW-DF2 relaxation with a molecule's height held in our DFT code, with the learned potential PET-MAD choosing the steps, 2 runs (81 atoms): 121 to 216 s each on 16 vCPUs (Intel Xeon)."]}